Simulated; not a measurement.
{"formula": "Na2CeScCl8", "space_group": "P2/m", "property": "band gap", "method": {"name": "HSE06, without phonons or spin–orbit coupling", "program": "dft", "known_error": "We have no test on such magnets, and in our tests on 44 magnetic insulators of 3d metals HSE06 missed the measured gap by 0.7 eV on average."}, "notes": ["Coordinates of k are in the reciprocal axes of the conventional cell.", "The remaining notes are on the crystal's structure and ground state.", "r²SCAN+U can choose the wrong magnetic order, or give one to a crystal that really has none."], "caution": "The crystal's structure or ground state is in some doubt; see the notes after the results.", "structure": {"cell": {"a": 6.229, "b": 8.147, "c": 6.479, "beta": 92.41}, "sites": [["Na", "2i", 0, 0.262, 0], ["Ce", "1g", 0.5, 0, 0.5], ["Sc", "1h", 0.5, 0.5, 0.5], ["Cl", "2m", 0.2281, 0, 0.1648], ["Cl", "2n", 0.2536, 0.5, 0.1947], ["Cl", "4o", 0.2806, 0.2732, 0.6567]], "relaxed_in": "r²SCAN+U (U = 1 eV on Ce)", "starting_structure": "a calculated one from the Alexandria database"}, "values": {"band_gap_eV": 4.18, "gap_type": "direct", "valence_top_at": "Γ", "conduction_bottom_at": "Γ", "least_direct_gap_eV": 4.18, "sizes_of_the_largest_moments_within_atomic_spheres_μB": {"Ce": 0.98}}, "ground_state": {"method": "r²SCAN+U", "program": "dft", "energy_above_hull_meV_per_atom": 45, "band_gap_eV": 1.98, "magnetic_order": "ferromagnetic", "kind_of_order_is_decided_in_this_method": false}, "notes_on_the_results": {"notes": ["Both edges belong to the majority spin.", "The valence bands are as high at the zone-boundary point k = (0, 0.5, 0.5), to within 0.01 eV.", "The remaining notes are on the crystal's structure and ground state.", "The magnetic order is undecided, since the lowest states are too close to rank with confidence."]}, "run_times": {"this_property": ["HSE06 single point with band energies (12 atoms, 24 k-points, bands at 4 k-points, spin-polarised): 3.1 min on 16 vCPUs (Intel Xeon)."]}}